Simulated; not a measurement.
{"formula": "Sr2NiMoO6", "space_group": "Fm-3m", "property": "refractive index and optical absorption", "method": {"name": "r²SCAN+U by independent particles, moved to HSE06's gap, without excitons, local fields, phonons or spin–orbit coupling", "program": "dft", "known_error": "We have no test on magnets, and in our tests on 54 other crystals with direct gaps over 1.2 eV, it missed the refractive index measured below the gap by 3% on average."}, "notes": ["In a magnet one shift for all transitions is crude, and those within an ion's own shell, which colour many such crystals, are missing. Its magnetic order, with its orbitals, has less symmetry than the given structure, and so adds to any difference between polarisations. Domains, or warmth, would average that part out.", "The onsets share the error of HSE06's gap. In our tests on 44 magnetic insulators of 3d metals, HSE06 missed the measured gap, mostly an edge of absorption, by 0.7 eV on average, and was usually too wide.", "The remaining notes are on the crystal's structure and ground state.", "A measured crystal that otherwise matches it is reported with a distortion to a lower symmetry, which the calculated one lacks.", "A real form can lie above another if it is made at high pressure or temperature. DFT can also misrank two forms, as r²SCAN puts rutile above anatase, and hcp Co above bcc.", "In our tests on oxides of divalent Mn or Ni, the gap in r²SCAN with a U was mostly too narrow, by up to 1.8 eV.", "r²SCAN+U can choose the wrong magnetic order, or give one to a crystal that really has none."], "caution": "Some of these results are doubtful; see the notes after them.", "values": {"refractive_index_at_long_wavelengths": 2.26, "electronic_permittivity": 5.09, "refractive_index_at_589_nm": 2.36, "abbe_number": 16, "onset_of_direct_absorption_at_1_per_μm_eV": 3.75, "onset_above_band_gap_eV": 0.15, "onset_of_direct_absorption_at_10_per_μm_eV": 3.83, "direct_absorption_at_589_nm_per_μm": 0, "efficiency_of_an_ideal_solar_cell_0.5_μm_thick_by_direct_absorption_percent": 0.5}, "structure": {"cell": {"a": 7.878}, "sites": [["Sr", "8c", 0.25, 0.25, 0.25], ["Ni", "4a", 0, 0, 0], ["Mo", "4b", 0.5, 0.5, 0.5], ["O", "24e", 0.2579, 0, 0]], "relaxed_in": "r²SCAN+U (U = 2.4 eV on Ni and 2.7 eV on Mo)", "starting_structure": "a calculated one from the Materials Project"}, "ground_state": {"method": "r²SCAN+U", "program": "dft", "energy_above_hull_meV_per_atom": 6, "magnetic_order": "antiferromagnetic"}, "notes_on_the_results": {"notes": ["Every transition is moved up by 0.89 eV, which makes the least direct gap 3.62 eV, as in HSE06. That is also its band gap, to within 0.02 eV.", "The transition across r²SCAN+U's least direct gap is forbidden or nearly so: its Kane energy 2|p|²/m is under 0.01 eV. The first transition at that point whose mean Kane energy is 1 eV or more lies 0.99 eV higher.", "The polarisations' onsets lie close together: their spread, from where one reaches 1 per μm to where all do, is 0.02 eV.", "Up to 11 eV, the mean ε₂, smoothed, has peaks of 9.5 at 5.5 eV and 5.1 at 9.7 eV.", "The order of its spins splits polarisations that the given structure makes alike, so the spread of the onsets is unsure, and the birefringence may owe something to that order.", "The remaining notes are on the crystal's structure and ground state.", "The crystal lies 6 meV per atom above another structure of this formula, a measured one (COD 4031530) in space group I4/m."]}, "run_times": {"this_property": ["HSE06 single point with band energies (20 atoms, 32 k-points, bands at 2 k-points, spin-polarised): 50 s on 16 vCPUs (AMD EPYC).", "r²SCAN+U single point with independent-particle optics, 2 runs (20 atoms, 256 k-points, spin-polarised): 37 s (1 k-point for the optics, 71 empty bands) and 9.6 min (96 empty bands) on 16 vCPUs.", "Together these used 2.9 vCPU-hours."]}}